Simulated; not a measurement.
{"formula": "Hf5MnFe4", "space_group": "P4/mmm", "property": "plasma frequency and Fermi velocity", "method": {"name": "r²SCAN", "program": "The DFT code and BoltzTraP2 26.3.1", "known_error": "In our tests on 28 metals, its plasma frequencies missed the measured ones by 13% in the median and were mostly too high, most of all in the magnets Fe and FeSn, at 1.7 and 2.6 times the measured."}, "notes": ["BoltzTraP2 interpolated the bands from 3165 irreducible k-points. The sums over the Fermi surface are at 300 K, without spin–orbit coupling. The plasma frequency is Drude's, unscreened. All electrons are taken to have one mean free path λ, which isn't calculated. Correlations that make electrons heavier are left out.", "These are the figures of the magnetic order that is given, and can change much with that order.", "The remaining notes are on the crystal's structure and ground state.", "r²SCAN puts the magnetic metals Cr, Fe and Co too low in energy beside many of their compounds, so one that has been made can seem unstable, most of all where that element is among its competing phases.", "r²SCAN can give a metal moments that are too large, or that the real one lacks, and can choose the wrong order."], "structure": {"cell": {"a": 3.163, "c": 15.789}, "sites": [["Hf", "1a", 0, 0, 0], ["Hf", "2g", 0, 0, 0.1962], ["Hf", "2g", 0, 0, 0.3921], ["Mn", "1d", 0.5, 0.5, 0.5], ["Fe", "2h", 0.5, 0.5, 0.0987], ["Fe", "2h", 0.5, 0.5, 0.2962]], "relaxed_in": "r²SCAN", "starting_structure": "a calculated one from the Alexandria database"}, "values": {"plasma_frequency_eV": 3.25, "rms_fermi_velocity_1e5_m_per_s": 3.35, "resistivity_times_mean_free_path_1e-16_ohm_m2": 17.7, "lowest_plasma_frequency_eV": 1.69, "highest_plasma_frequency_eV": 3.8, "resistivity_times_mean_free_path_along_best_axis_1e-16_ohm_m2": 13.1, "resistivity_times_mean_free_path_along_worst_axis_1e-16_ohm_m2": 59.1}, "ground_state": {"method": "r²SCAN", "program": "dft", "energy_above_hull_meV_per_atom": 77, "magnetic_order": "antiferromagnetic"}, "notes_on_the_results": {"notes": ["The plasma frequency is 3.80 eV in the ab plane and 1.69 along c, with a root mean square of 3.25. On their own k-mesh, these sums have 0.57 states per eV and atom at the Fermi level.", "The resistivity times λ is 13.1 × 10⁻¹⁶ Ω m² in the ab plane and 59.1 along c, with a harmonic mean of 17.7."]}, "run_times": {"this_property": ["r²SCAN single point with band energies, 22 runs (20 atoms, 288 k-points, spin-polarised): from 56 s (bands at 42 k-points) to 3.4 min (bands at 317 k-points) on 16 vCPUs, summing to 60 min.", "BoltzTraP2, band interpolation and Boltzmann transport, 4 runs (20 atoms, 42 bands): from 5 s (42 irreducible k-points) to 20 s (1,155 irreducible k-points) on 4 vCPUs (Intel Xeon), summing to 39 s.", "BoltzTraP2, band interpolation and Boltzmann transport (20 atoms, 42 bands, 3,165 irreducible k-points): 96 s on 32 vCPUs (AMD EPYC).", "Together these used 17 vCPU-hours."]}}